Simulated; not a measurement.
{"formula": "AgCuCl6", "space_group": "P-1", "property": "band gap", "method": {"name": "HSE06, without phonons or spin–orbit coupling", "program": "dft", "known_error": "In our tests on 44 magnetic insulators of 3d metals, HSE06 missed the measured gap, mostly an edge of absorption, by 0.7 eV on average, and was usually too wide."}, "notes": ["Whether the gap is direct is judged in the zone of the magnetic cell, which is twice as large as the crystal's primitive cell and folds its bands.", "The remaining notes are on the crystal's structure and ground state.", "r²SCAN binds monovalent Cu in halides too weakly against divalent Cu and the metal, by 0.3 to 0.5 eV for each Cu atom in our tests against measurement. So it makes the real CuCl, CuBr and CuI unstable, and halides with less Cu too stable.", "r²SCAN+rVV10 can choose the wrong magnetic order, or give one to a crystal that really has none."], "values": {"band_gap_eV": 1.61, "gap_type": "indirect", "least_direct_gap_eV": 1.67, "sizes_of_the_largest_moments_within_atomic_spheres_μB": {"Cu": 0.64, "Ag": 0.39, "Cl": 0.19}}, "structure": {"cell": {"a": 5.947, "b": 6.76, "c": 6.318, "alpha": 108.47, "beta": 113.03, "gamma": 101.07}, "sites": [["Ag", "1a", 0, 0, 0], ["Cu", "1c", 0, 0.5, 0], ["Cl", "2i", 0.0874, 0.2176, 0.7816], ["Cl", "2i", 0.2051, 0.7326, 0.8848], ["Cl", "2i", 0.4766, 0.3741, 0.549]], "relaxed_in": "r²SCAN+rVV10", "starting_structure": "a calculated one from the Alexandria database"}, "ground_state": {"method": "r²SCAN+rVV10", "program": "dft", "energy_above_hull_meV_per_atom": 55, "band_gap_eV": 0.61, "magnetic_order": "antiferromagnetic"}, "run_times": {"this_property": ["HSE06 single point with band energies (16 atoms, 18 k-points, bands at 10 k-points, spin-polarised): 2.4 min on 16 vCPUs (Intel Xeon)."]}}